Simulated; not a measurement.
{"formula": "Mo12Al3Si", "space_group": "Pmmm", "property": "relaxed structure and formation energy", "method": {"name": "r²SCAN", "program": "dft", "known_error": "On alloys and other crystals with few anions or none in our tests, it missed measured formation enthalpies by 0.05 eV per atom and volumes by 1.5% on average. Its competing phases and elements may have used any of our builds. Put on one zero, their energies agreed within 0.13 meV per atom in nine of ten, but about one magnetic run in fifty ended in another state."}, "notes": ["A learned potential took the relaxation's first steps, and DFT finished it. No distortion of lower symmetry was looked for, except any that an order of spins or orbitals brings, so the crystal may be unstable against one.", "The hull is built from a list of measured and predicted phases of these elements, in the same method. Most of those were relaxed by a learned potential and then loosely by DFT, which in a few left the potential's cell as it was.", "In our tests the cohesive energies of 22 transition metals missed by 0.4 eV per atom on average, and a compound carries its elements' errors in proportion.", "The states at the Fermi level are averaged over about 0.1 eV.", "A label such as Mo1 counts that element's sites, in the structure's order.", "The formation energy is relative to bcc Mo, fcc Al and diamond Si.", "Our list of phases has no other structure of this formula, so none was compared.", "The relaxed crystal is itself among the listed phases, one from the Materials Project."], "values": {"formation_energy_eV_per_atom": -0.277, "energy_above_hull_meV_per_atom": 1, "cohesive_energy_eV_per_atom": 5.47, "band_gap_eV": 0.0, "states_at_fermi_level_per_eV_per_atom": 0.5, "unenhanced_sommerfeld_coefficient_mJ_per_K2_per_mol_of_atoms": 1.17, "density_g_per_cm3": 8.73, "volume_Å3_per_atom": 14.99, "magnetic_order": "none", "dimensions_of_bonding": 3, "is_polar": false, "nearest_neighbours_Å": {"Mo–Mo": 2.44, "Mo–Si": 2.73, "Mo–Al": 2.76}, "neighbours": {"Mo1 and Mo3": "10 Mo (2 at 2.46 to 2.48 and 8 at 3.02 to 3.04 Å) and 4 Al at 2.76 Å", "Mo2 and Mo4": "10 Mo (2 at 2.44 to 2.48 and 8 at 3.00 to 3.02 Å), 2 Si at 2.75 Å and 2 Al at 2.76 Å", "Mo5": "10 Mo (2 at 2.46 to 2.47 and 8 at 3.00 to 3.04 Å), 1 Si at 2.73 Å and 3 Al (2 at 2.76 and 1 at 2.77 Å)", "Al1 and Al2": "12 Mo at 2.76 to 2.77 Å [icosahedron]", "Si": "12 Mo (4 at 2.73 and 8 at 2.75 Å) [icosahedron]"}, "lowest_mixture_of_other_formulas": [{"formula": "Mo3Al", "space_group": "Pm-3n", "share_of_atoms": 0.5, "formation_energy_eV_per_atom": -0.257, "structure_is_from": "the Materials Project"}, {"formula": "Mo6AlSi", "space_group": "Pm-3", "share_of_atoms": 0.5, "formation_energy_eV_per_atom": -0.3, "structure_is_from": "the Materials Project"}], "energy_above_that_mixture_meV_per_atom": 1}, "structure": {"cell": {"a": 4.932, "b": 4.932, "c": 9.86}, "sites": [["Mo", "2i", 0.2505, 0, 0], ["Mo", "2j", 0.2513, 0, 0.5], ["Mo", "2r", 0, 0.5, 0.1248], ["Mo", "2r", 0, 0.5, 0.3761], ["Mo", "4v", 0.5, 0.2508, 0.2523], ["Al", "1f", 0.5, 0.5, 0], ["Al", "2q", 0, 0, 0.25], ["Si", "1h", 0.5, 0.5, 0.5]], "relaxed_in": "r²SCAN", "before_relaxation": {"source": "a calculated one from the Materials Project", "space_group": "Pmmm", "cell": {"a": 4.969, "b": 4.97, "c": 9.924}, "sites": [["Mo", "2i", 0.2501, 0, 0], ["Mo", "2j", 0.252, 0, 0.5], ["Mo", "2r", 0, 0.5, 0.1251], ["Mo", "2r", 0, 0.5, 0.3759], ["Mo", "4v", 0.5, 0.2506, 0.251], ["Al", "1f", 0.5, 0.5, 0], ["Al", "2q", 0, 0, 0.25], ["Si", "1h", 0.5, 0.5, 0.5]]}}, "notes_on_the_results": {"notes": ["No lower state came from starting with parallel spins."]}, "run_times": {"relaxation_and_ground_state": ["r²SCAN single point, 2 runs (16 atoms): 10 s (144 k-points, light settings) and 21 s (48 k-points, spin-polarised) on 4 vCPUs (AMD EPYC).", "r²SCAN single point, 3 runs (16 atoms): from 10 s (144 k-points, spin-polarised, light settings) to 12 s (392 k-points) on 16 vCPUs (AMD EPYC), summing to 32 s.", "r²SCAN relaxation (16 atoms, 180 k-points, 5 steps): 12 s on 16 vCPUs (AMD EPYC).", "r²SCAN single point with band energies (16 atoms, 180 k-points, bands at 195 k-points): 15 s on 16 vCPUs (AMD EPYC).", "Together these used 18 vCPU-minutes."]}}